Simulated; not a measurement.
{"material": "amorphous Si₇₉Ca₂₁ oxynitride with 36% N", "nominal_atomic_percent": {"Ca": 8.34, "N": 21.7, "O": 38.57, "Si": 31.39}, "how_its_cells_were_made": "The learned potential PET-MAD-S 1.6 cooled 6 melts of about 102 atoms (starting temperature 3900 to 4200 K) at 85 to 92 K/ps, with its pressure corrected to DFT's, to 45% of their starting temperature, and then to 300 K in a few ps. VASP, in r²SCAN+rVV10 without spin, then relaxed each glass's atoms and volume at 0 K. Springs kept the hot anions from pairing. So fast a quench leaves more disorder than a real glass has, and the composition may really crystallise or unmix.", "cell": "Number 2 of 6. One cell's values scatter about the glass's.", "atoms_in_the_cell": {"Ca": 9, "N": 22, "O": 40, "Si": 32}, "structure": {"method": "A learned potential's quench, last relaxed in r²SCAN+rVV10 by our DFT code.", "cubic_cell_side_angstrom": 11.026, "positions_angstrom": {"Ca": [[1.28, 2.7, 1.03], [10.45, 3.04, 8.53], [9.0, 3.03, 5.28], [6.19, 0.64, 0.5], [1.69, 5.46, 8.84], [7.75, 6.68, 7.23], [0.19, 7.59, 1.83], [5.45, 7.84, 1.4], [3.18, 1.34, 9.08]], "N": [[10.18, 6.27, 10.98], [9.9, 9.64, 7.67], [7.28, 6.33, 0.36], [4.31, 10.66, 1.91], [3.68, 6.24, 8.0], [10.5, 0.9, 9.45], [8.39, 1.74, 0.24], [0.53, 9.98, 2.44], [8.47, 2.84, 2.97], [3.75, 6.74, 5.2], [5.32, 0.02, 9.03], [5.22, 4.59, 6.4], [1.63, 10.22, 8.34], [7.33, 9.57, 7.63], [5.75, 2.54, 1.96], [6.23, 10.46, 4.29], [0.96, 8.99, 10.96], [1.75, 2.19, 5.17], [4.09, 9.31, 6.8], [6.5, 2.39, 4.73], [3.91, 1.97, 0.14], [4.06, 8.82, 3.94]], "O": [[0.02, 0.89, 6.86], [7.88, 1.28, 8.64], [3.49, 4.26, 1.35], [0.69, 7.69, 8.71], [3.23, 8.49, 9.52], [10.15, 3.71, 1.14], [6.29, 4.57, 3.74], [2.65, 1.79, 2.6], [1.1, 5.18, 1.58], [1.83, 2.84, 7.94], [1.26, 8.4, 6.42], [10.5, 1.4, 1.94], [6.51, 5.35, 8.78], [4.01, 0.69, 4.45], [3.46, 6.69, 2.23], [5.58, 8.17, 8.65], [9.9, 6.98, 6.85], [6.8, 9.62, 1.04], [8.54, 7.75, 9.43], [5.57, 4.16, 10.81], [5.9, 0.77, 6.71], [9.07, 8.27, 1.08], [1.99, 0.46, 0.52], [10.63, 0.55, 4.4], [7.81, 4.09, 7.01], [10.9, 3.68, 6.42], [7.37, 8.26, 3.08], [1.43, 7.41, 3.64], [0.61, 4.04, 10.21], [4.91, 6.65, 10.48], [8.51, 10.29, 10.1], [2.35, 4.73, 6.26], [2.42, 6.24, 10.75], [8.24, 0.54, 5.83], [8.88, 10.43, 2.66], [3.96, 3.38, 4.38], [6.2, 8.0, 5.51], [1.92, 10.64, 5.61], [5.75, 2.75, 8.36], [8.52, 9.09, 5.25]], "Si": [[10.92, 4.91, 0.38], [3.74, 5.58, 6.48], [1.47, 3.37, 6.43], [1.13, 10.2, 0.96], [0.04, 10.98, 8.21], [9.2, 2.43, 1.54], [2.34, 9.62, 6.8], [8.48, 9.26, 8.88], [4.26, 7.28, 9.12], [6.33, 4.13, 7.66], [2.99, 7.37, 3.73], [8.89, 0.87, 9.97], [10.95, 8.04, 7.29], [6.84, 3.08, 3.08], [5.46, 3.78, 4.91], [3.42, 0.91, 1.36], [10.39, 0.04, 2.86], [4.75, 3.28, 0.87], [5.49, 9.67, 8.02], [8.72, 7.03, 10.99], [4.57, 10.44, 3.55], [4.54, 8.23, 5.49], [1.65, 8.81, 9.49], [8.07, 9.24, 1.89], [8.54, 10.1, 6.52], [2.67, 5.65, 1.17], [3.13, 2.02, 4.16], [7.07, 8.97, 4.49], [6.19, 5.58, 10.41], [6.64, 0.81, 5.27], [0.83, 0.78, 5.44], [6.28, 1.2, 8.25]]}}, "density": {"method": "The volume that VASP's r²SCAN+rVV10 gave after the learned potential's quench.", "known_error": "It was 4% from the measured density (root mean square) in 45 oxide glasses and dense films.", "g_per_cm3": 2.73}, "thermal_conductivity": {"method": "Calculated by the harmonic theory of Allen and Feldman, in r²SCAN+rVV10 without spin, by our plane-wave PAW DFT code. That relaxed the cell's atoms again at its volume, to 0.003 eV/Å, and found its force constants by perturbation theory, at 500 eV and Γ. They were interpolated to 4×4×4 wavevectors, with the long-ranged forces of the Born charges. A mode's diffusivity sums its couplings to the others by the heat flux, and we gave that sum's delta function a Gaussian's standard deviation of 1.4 meV, which is four spacings of the lower half of the modes. The modes have Bose–Einstein statistics, and the structure is frozen at every temperature. Anharmonicity, the long free paths of sound waves, any electrons' heat and a film's interfaces are left out.", "known_error": "It usually reads low, and it failed its check on films. For about 55 bulk oxide glasses at room temperature, it gave a median 0.8 of the measured value, and 0.65 to 1.1 for eight in ten. About a quarter of those were measured as diffusivities, which we multiplied by our own heat capacities. For 19 oxide and nitride films the median was 0.8 too, but that range was 0.5 to 1.6, and it predicted the changes between one laboratory's films no better than assuming none. In–Zn and In–Ga–Zn oxides read 0.45 to 0.75, and no oxide of Hf or Zr could be checked. Other temperatures are nearly unchecked, and the cold values can be much lower still, as Si₃N₄'s was at 100 K.", "at_300_k_w_per_m_k": 0.942, "along_x_y_and_z_at_300_k_w_per_m_k": [0.961, 0.921, 0.943], "by_temperature_w_per_m_k": {"100 K": 0.43, "150 K": 0.628, "200 K": 0.767, "250 K": 0.867, "300 K": 0.942, "400 K": 1.04, "500 K": 1.1, "600 K": 1.14}}, "dielectric_response": {"method": "Perturbation theory in r²SCAN+rVV10 by our DFT code, on a shifted 2×2×2 mesh, with the ions' part from the harmonic modes at Γ. One soft mode can dominate that part in a cell.", "known_error": "These weren't themselves checked against measurements. In 356 oxide cells both constants were a median 2% above those of a method in VASP, whose static constant erred by about 25% against measured oxides. That one was 1.6 to 1.8 times too high for five of nine films with much La or Zr, and only 0.4 to 0.6 of the four highest measured constants, those of Nb₂O₅, SrTa₂O₆, LaLuO₃ and a bismuth borate.", "electronic_dielectric_constant": 2.99, "static_dielectric_constant": 7.92, "mean_born_charges_e": {"Ca": 2.39, "N": -2.17, "O": -1.85, "Si": 3.13}}, "run_times": ["r²SCAN+rVV10 relaxation, perturbation theory with a field and Allen–Feldman sums in our DFT code (103 atoms): 403 s on 16 vCPUs (AMD EPYC)."]}